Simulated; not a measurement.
{"material": "Re(0001) on TiC(001) (rock salt structure)", "family": "metal films on conducting carbides and nitrides", "design": {"metal": "Re(0001)", "substrate": "TiC(001)"}, "interface": "Re(0001) on TiC(001) (rock salt structure)", "metal_structure": "hcp", "model": "A clean film on a clean face, at 0 K. It is strained to a common cell with at least six of its atoms to a layer, and never to a smaller one or a multiple of that, even where the two lattices match, so it usually meets the face at many different sites. The work of adhesion is the work to part them, or twice the metal's surface energy if that is less. The contact angle follows from it by the Young–Dupré equation.", "method": "r²SCAN+rVV10 with PAW at 450 eV, in the DFT code. The learned potential PET-MAD searched for the face's reconstruction and the film's placing, and DFT relaxed the lowest that it found, with the ceramic's lower half held and the film's outer layers rigid. There is no dipole correction. Each material's crystal and surface energy, and an insulator's band edges, were calculated once beforehand, and aren't among this design's timed runs.", "check_against_measurements": {"summary": "The work of adhesion was compared with published wetting, mostly read at second hand (Samsonov 1980, Xiao 1996, Nicholas 1998, Frage 2002, and others). Nearly all is of liquid drops, whose works were divided by 0.78, the median ratio of the liquids' measured tensions to the calculated surface energies. Only six pairs on these crystals were scored, too few for a verdict. Changes between Ag, Cu, Co and Ni on TiN were 0.89 J/m² off, against 1.68 for predicting none. The one change of substrate was 2.7 J/m² off, against a single doubtful angle for Co on ZrN, so the least change is supported only for a change of metal. On TiN and TiC, Ag, Cu, Co and Sn came out 0.5 to 1.2 J/m² too high. Pairs that reacted in the laboratory or were disputed were left out, though some are allowed here, such as Co on TiC. The angle was not scored, and the height is unchecked. Those six are all on the rock salt structure. Two that were found later, Cu on Mo₂C and Ag on Ti₂SnC, were missed by 0.1 and 0.2 J/m². The second was calculated to wet fully, so its value is just twice silver's surface energy. The other structures are unchecked, as are films of Sb, Bi and compounds.", "properties": {"work of adhesion": {"bar": "missed, with an error in a change of 1.30 J/m² where at most 0.45 was allowed, on 4 independent changes where 8 were needed", "least_change_taken_as_resolved": "1.5 J/m²"}}}, "known_limit": "The work to part is the strained film's, while the metal's surface energy is the unstrained one. The contact angle, the cap on the work of adhesion and any interface energy therefore mix the two, and may be biased where the strain changes the film's area by over 5%, as it does in this cell. The size of that bias wasn't calculated.", "work_of_adhesion_J_per_m2": 3.8, "work_to_part_J_per_m2": 3.8, "work_to_part_before_sides_relax_J_per_m2": 5.29, "work_to_part_by_PET_MAD_J_per_m2": 3.7, "given_back_as_sides_relax_J_per_m2": {"film": 0.53, "ceramic": 0.96}, "contact_angle_degrees": 79, "metal_surface_energy_J_per_m2": 3.21, "ceramic_surface_energy_mean_of_both_faces_J_per_m2": 2.1, "first_layer_above_highest_ceramic_atom_angstrom": 1.64, "first_layer_to_nearest_ceramic_atom": {"Re–C": {"least_angstrom": 2.07, "mean_angstrom": 2.26, "film_atoms": 15, "film_atoms_near_the_least": 13, "near_means_within_angstrom": 0.35}, "Re–Ti": {"least_angstrom": 2.53, "mean_angstrom": 2.7, "film_atoms": 15, "film_atoms_near_the_least": 13, "near_means_within_angstrom": 0.35}}, "in_the_top_angstrom_of_a_cell_of_the_bare_face": "1 C and 1 Ti", "area_angstrom2": 93.3, "film_principal_strains": [-0.0072, -0.0446], "angle_as_laid_between_film_shortest_in_plane_bond_and_face_shortest_repeat_degrees": 4.4, "k_mesh": [3, 3, 1], "structure_relaxed_by_PET_MAD": {"cell_angstrom": [[3.055, 9.166, 0.0], [-9.166, 3.055, 0.0], [0.0, 0.0, 26.515]], "elements": ["C", "C", "C", "C", "C", "C", "C", "C", "C", "C", "Ti", "Ti", "Ti", "Ti", "Ti", "Ti", "Ti", "Ti", "Ti", "Ti", "C", "C", "C", "C", "C", "C", "C", "C", "C", "C", "Ti", "Ti", "Ti", "Ti", "Ti", "Ti", "Ti", "Ti", "Ti", "Ti", "C", "C", "C", "C", "C", "C", "C", "C", "C", "C", "Ti", "Ti", "Ti", "Ti", "Ti", "Ti", "Ti", "Ti", "Ti", "Ti", "C", "C", "C", "C", "C", "C", "C", "C", "C", "C", "Ti", "Ti", "Ti", "Ti", "Ti", "Ti", "Ti", "Ti", "Ti", "Ti", "Re", "Re", "Re", "Re", "Re", "Re", "Re", "Re", "Re", "Re", "Re", "Re", "Re", "Re", "Re", "Re", "Re", "Re", "Re", "Re", "Re", "Re", "Re", "Re", "Re", "Re", "Re", "Re", "Re", "Re", "Re", "Re", "Re", "Re", "Re", "Re", "Re", "Re", "Re", "Re", "Re", "Re", "Re", "Re", "Re", "Re", "Re", "Re", "Re", "Re", "Re", "Re", "Re", "Re", "Re", "Re", "Re", "Re", "Re", "Re"], "positions_angstrom": [[-4.583, 4.582, 5.5], [-4.583, 7.637, 5.5], [-4.583, 10.692, 5.5], [-1.527, 4.582, 5.5], [-1.527, 7.637, 5.5], [-1.527, 10.692, 5.5], [-7.638, 4.582, 5.5], [-7.638, 7.637, 5.5], [1.528, 7.637, 5.5], [-1.527, 1.527, 5.5], [-6.11, 3.055, 5.599], [-6.11, 6.11, 5.599], [-6.11, 9.166, 5.599], [-3.055, 3.055, 5.599], [-3.055, 6.11, 5.599], [-3.055, 9.166, 5.599], [-6.11, 12.221, 5.599], [0.0, 3.055, 5.599], [0.0, 6.11, 5.599], [0.0, 9.166, 5.599], [-6.111, 3.055, 7.687], [-6.111, 6.111, 7.687], [-6.111, 9.166, 7.687], [-3.055, 3.055, 7.687], [-3.055, 6.111, 7.687], [-3.055, 9.166, 7.687], [0.0, 0.0, 7.687], [0.0, 3.055, 7.687], [0.0, 6.111, 7.687], [0.0, 9.166, 7.687], [-4.583, 4.583, 7.687], [-4.583, 7.638, 7.687], [-4.583, 10.694, 7.687], [-1.528, 4.583, 7.687], [-1.528, 7.638, 7.687], [-4.583, 1.528, 7.687], [-7.638, 4.583, 7.687], [1.528, 4.583, 7.687], [1.528, 7.638, 7.687], [-1.528, 1.528, 7.687], [-4.593, 4.557, 9.825], [-4.583, 7.659, 9.83], [-4.583, 10.684, 9.913], [-1.509, 4.604, 9.831], [-1.52, 7.646, 9.925], [-4.603, 1.516, 9.917], [-7.64, 4.557, 9.817], [1.531, 4.616, 9.815], [1.533, 7.642, 9.897], [-1.523, 1.511, 9.862], [-6.119, 3.043, 9.777], [-6.107, 6.102, 9.801], [-6.108, 9.173, 9.772], [-3.05, 3.06, 9.852], [-3.041, 6.112, 9.847], [-3.057, 9.162, 9.795], [0.002, 0.005, 9.782], [-0.004, 3.073, 9.818], [0.01, 6.128, 9.766], [-0.011, 9.165, 9.876], [-6.147, 3.011, 12.616], [-6.136, 6.088, 11.945], [-6.124, 9.157, 12.622], [-2.994, 3.1, 12.02], [-3.116, 6.071, 11.983], [-3.174, 9.03, 12.681], [0.042, 0.041, 12.598], [0.043, 3.101, 11.962], [0.106, 6.174, 12.686], [-0.003, 9.206, 12.405], [-4.568, 4.577, 11.89], [-4.608, 7.502, 11.879], [-4.591, 10.682, 11.995], [-1.531, 4.59, 11.916], [-1.564, 7.555, 12.049], [-1.477, 10.787, 12.003], [-7.641, 4.678, 11.86], [-7.617, 7.576, 11.86], [1.564, 7.697, 11.967], [-1.522, 1.656, 11.937], [-1.072, 0.845, 14.379], [-2.453, 3.323, 14.158], [-5.023, 3.628, 14.402], [-7.63, 3.717, 14.203], [-0.992, 5.589, 14.43], [-3.51, 5.903, 14.062], [-6.22, 6.074, 14.04], [0.211, 3.161, 14.052], [0.333, 7.841, 14.196], [-2.265, 8.135, 14.517], [-4.838, 8.398, 14.246], [1.652, 5.465, 14.23], [-0.63, 10.222, 14.405], [-3.253, 10.561, 14.219], [-6.076, 10.73, 14.222], [0.241, 1.633, 16.479], [-0.983, 4.026, 16.506], [-3.617, 4.293, 16.511], [-6.296, 4.519, 16.505], [0.417, 6.302, 16.547], [-2.25, 6.508, 16.583], [-4.876, 6.728, 16.379], [-7.518, 6.92, 16.418], [1.837, 8.519, 16.502], [-0.785, 8.746, 16.576], [-3.479, 9.002, 16.598], [-6.11, 9.158, 16.522], [-2.417, 1.849, 16.549], [-5.069, 2.046, 16.543], [-4.67, 11.408, 16.45], [-1.15, 0.945, 18.79], [-2.372, 3.39, 18.79], [-5.02, 3.593, 18.79], [-7.668, 3.797, 18.79], [-0.946, 5.63, 18.79], [-3.594, 5.834, 18.79], [-6.242, 6.038, 18.79], [0.276, 3.186, 18.79], [0.48, 7.871, 18.79], [-2.168, 8.074, 18.79], [-4.816, 8.278, 18.79], [1.702, 5.426, 18.79], [-0.742, 10.315, 18.79], [-3.39, 10.519, 18.79], [-6.038, 10.722, 18.79], [0.208, 1.624, 21.015], [-1.014, 4.069, 21.015], [-3.662, 4.272, 21.015], [-6.31, 4.476, 21.015], [0.412, 6.309, 21.015], [-2.236, 6.513, 21.015], [-4.884, 6.716, 21.015], [-7.532, 6.92, 21.015], [1.838, 8.55, 21.015], [-0.81, 8.753, 21.015], [-3.458, 8.957, 21.015], [-6.106, 9.161, 21.015], [-2.44, 1.828, 21.015], [-5.088, 2.032, 21.015], [-4.68, 11.401, 21.015]]}, "structure_relaxed_by_DFT": {"cell_angstrom": [[3.055, 9.166, 0.0], [-9.166, 3.055, 0.0], [0.0, 0.0, 26.515]], "elements": ["C", "C", "C", "C", "C", "C", "C", "C", "C", "C", "Ti", "Ti", "Ti", "Ti", "Ti", "Ti", "Ti", "Ti", "Ti", "Ti", "C", "C", "C", "C", "C", "C", "C", "C", "C", "C", "Ti", "Ti", "Ti", "Ti", "Ti", "Ti", "Ti", "Ti", "Ti", "Ti", "C", "C", "C", "C", "C", "C", "C", "C", "C", "C", "Ti", "Ti", "Ti", "Ti", "Ti", "Ti", "Ti", "Ti", "Ti", "Ti", "C", "C", "C", "C", "C", "C", "C", "C", "C", "C", "Ti", "Ti", "Ti", "Ti", "Ti", "Ti", "Ti", "Ti", "Ti", "Ti", "Re", "Re", "Re", "Re", "Re", "Re", "Re", "Re", "Re", "Re", "Re", "Re", "Re", "Re", "Re", "Re", "Re", "Re", "Re", "Re", "Re", "Re", "Re", "Re", "Re", "Re", "Re", "Re", "Re", "Re", "Re", "Re", "Re", "Re", "Re", "Re", "Re", "Re", "Re", "Re", "Re", "Re", "Re", "Re", "Re", "Re", "Re", "Re", "Re", "Re", "Re", "Re", "Re", "Re", "Re", "Re", "Re", "Re", "Re", "Re"], "positions_angstrom": [[-4.583, 4.582, 5.5], [-4.583, 7.637, 5.5], [-4.583, 10.692, 5.5], [-1.527, 4.582, 5.5], [-1.527, 7.637, 5.5], [-1.527, 10.692, 5.5], [-7.638, 4.582, 5.5], [-7.638, 7.637, 5.5], [1.528, 7.637, 5.5], [-1.527, 1.527, 5.5], [-6.11, 3.055, 5.599], [-6.11, 6.11, 5.599], [-6.11, 9.166, 5.599], [-3.055, 3.055, 5.599], [-3.055, 6.11, 5.599], [-3.055, 9.166, 5.599], [-6.11, 12.221, 5.599], [0.0, 3.055, 5.599], [0.0, 6.11, 5.599], [0.0, 9.166, 5.599], [-6.111, 3.055, 7.687], [-6.111, 6.111, 7.687], [-6.111, 9.166, 7.687], [-3.055, 3.055, 7.687], [-3.055, 6.111, 7.687], [-3.055, 9.166, 7.687], [0.0, 0.0, 7.687], [0.0, 3.055, 7.687], [0.0, 6.111, 7.687], [0.0, 9.166, 7.687], [-4.583, 4.583, 7.687], [-4.583, 7.638, 7.687], [-4.583, 10.694, 7.687], [-1.528, 4.583, 7.687], [-1.528, 7.638, 7.687], [-4.583, 1.528, 7.687], [-7.638, 4.583, 7.687], [1.528, 4.583, 7.687], [1.528, 7.638, 7.687], [-1.528, 1.528, 7.687], [-4.596, 4.561, 9.827], [-4.583, 7.657, 9.852], [-4.589, 10.697, 9.867], [-1.515, 4.606, 9.833], [-1.516, 7.642, 9.885], [-4.593, 1.525, 9.871], [-7.643, 4.56, 9.811], [1.53, 4.61, 9.81], [1.535, 7.636, 9.869], [-1.526, 1.514, 9.856], [-6.122, 3.044, 9.763], [-6.099, 6.103, 9.811], [-6.113, 9.17, 9.761], [-3.065, 3.058, 9.837], [-3.043, 6.113, 9.842], [-3.054, 9.171, 9.832], [0.003, -0.002, 9.771], [-0.015, 3.066, 9.813], [0.008, 6.121, 9.755], [0.003, 9.159, 9.846], [-6.155, 3.012, 12.563], [-6.145, 6.098, 11.961], [-6.11, 9.123, 12.571], [-3.001, 3.084, 12.037], [-3.121, 6.076, 12.01], [-3.05, 9.146, 12.332], [0.01, 0.033, 12.549], [0.036, 3.086, 11.97], [0.066, 6.14, 12.63], [0.001, 9.183, 12.307], [-4.581, 4.572, 11.907], [-4.574, 7.577, 11.93], [-4.608, 10.667, 11.954], [-1.542, 4.592, 11.923], [-1.545, 7.61, 11.996], [-1.5, 10.733, 11.961], [-7.657, 4.662, 11.861], [-7.617, 7.588, 11.858], [1.555, 7.648, 11.959], [-1.542, 1.606, 11.94], [-1.063, 0.833, 14.463], [-2.479, 3.294, 14.168], [-5.076, 3.576, 14.445], [-7.654, 3.675, 14.193], [-1.015, 5.598, 14.468], [-3.541, 5.893, 14.071], [-6.24, 6.056, 14.027], [0.185, 3.159, 14.034], [0.287, 7.845, 14.147], [-2.342, 8.131, 14.491], [-4.961, 8.361, 14.471], [1.594, 5.472, 14.244], [-0.641, 10.186, 14.418], [-3.282, 10.506, 14.13], [-6.09, 10.709, 14.202], [0.236, 1.63, 16.47], [-0.999, 4.018, 16.497], [-3.628, 4.284, 16.47], [-6.315, 4.504, 16.474], [0.383, 6.3, 16.52], [-2.282, 6.512, 16.555], [-4.901, 6.699, 16.466], [-7.545, 6.909, 16.373], [1.81, 8.509, 16.493], [-0.814, 8.738, 16.546], [-3.478, 8.997, 16.572], [-6.145, 9.153, 16.543], [-2.438, 1.846, 16.528], [-5.086, 2.024, 16.529], [-4.683, 11.386, 16.429], [-1.182, 0.929, 18.805], [-2.404, 3.374, 18.805], [-5.052, 3.577, 18.805], [-7.7, 3.781, 18.805], [-0.978, 5.614, 18.805], [-3.626, 5.818, 18.805], [-6.274, 6.022, 18.805], [0.244, 3.17, 18.805], [0.448, 7.855, 18.805], [-2.2, 8.058, 18.805], [-4.848, 8.262, 18.805], [1.67, 5.411, 18.805], [-0.774, 10.299, 18.805], [-3.422, 10.503, 18.805], [-6.07, 10.706, 18.805], [0.176, 1.608, 21.03], [-1.046, 4.053, 21.03], [-3.694, 4.256, 21.03], [-6.342, 4.46, 21.03], [0.38, 6.293, 21.03], [-2.268, 6.497, 21.03], [-4.916, 6.701, 21.03], [-7.564, 6.904, 21.03], [1.806, 8.534, 21.03], [-0.842, 8.738, 21.03], [-3.49, 8.941, 21.03], [-6.138, 9.145, 21.03], [-2.472, 1.812, 21.03], [-5.12, 2.016, 21.03], [-4.712, 11.385, 21.03]]}, "notes_on_the_results": {"warnings": ["The ceramic's top, from which the height is taken, is at its highest C, and 0.59 Å above the bare face's. Of the atoms in its outer 1 Å, 6 of 10 C have risen by 0.27 to 0.59 Å. The rest have kept their heights within 0.1 Å."]}, "run_times": ["search of a film's placings with PET-MAD (140 atoms): 123 s on 16 vCPUs (AMD EPYC).", "r²SCAN+rVV10 relaxation of a slab, 5 runs (60 to 140 atoms): 73 to 1,921 s each on 16 vCPUs (AMD EPYC, Intel Xeon)."]}